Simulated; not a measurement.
{"formula": "HfNbSi2As2", "space_group": "P4mm", "property": "orbital make-up of the electronic states", "method": {"name": "r²SCAN, with Löwdin's projections of the states", "program": "our DFT code", "known_error": "In our tests on 61 crystals, our DFT code and VASP agreed within 0.05 eV on a centre and 1 point on a share nine times in ten, but another choice of orbitals often changes a share by 10 to 60% of itself, and typically moves a centre by 0.1 eV, or by 0.3 for an early metal's d and 0.7 for a metal's p."}, "notes": ["Our DFT code projects the states on free atoms' orbitals, made orthogonal by Löwdin's method, and our own script averages over energy, so counts and shares are approximate.", "A shell's centre is the mean energy of the middle 80% of its filled states, over all its element's atoms, and its marks are the means around their 10% and 90% points. Its count includes its share of the bonds, so a formally empty shell has one too.", "Energies are from the Fermi level, and states are counted down to −17 eV. A shell may have gaps between its marks, so its centre is a mean and needn't be a level. Weight in a distant band can pull a mark far out, and the centre too.", "Densities of states are of both spins, and are converged to about 5%, except beside narrow peaks and in dips. Those at the Fermi level are averaged over about 0.1 eV, so beside a steep edge they take in its tail.", "The rest of the states lies in shells that aren't named, such as most elements' outer s, or in no orbital, as between the atoms. Most metals' empty p shells aren't projected on, so their neighbours' counts and shares take in part of that weight.", "These states are calculated without spin–orbit coupling, which would split Hf 5d."], "structure": {"cell": {"a": 3.541, "c": 8.085}, "sites": [["Hf", "1a", 0, 0, 0], ["Nb", "1b", 0.5, 0.5, 0.4819], ["Si", "2c", 0.5, 0, 0.7332], ["As", "1a", 0, 0, 0.3537], ["As", "1b", 0.5, 0.5, 0.1312]], "relaxed_in": "r²SCAN", "starting_structure": "a calculated one from the Open Quantum Materials Database"}, "values": {"filled_shells": {"Hf 5d": {"electrons_per_atom": 3.2, "centre_eV": -2.87, "lower_mark_eV": null, "upper_mark_eV": -0.8}, "Nb 4d": {"electrons_per_atom": 4.4, "centre_eV": -2.88, "lower_mark_eV": null, "upper_mark_eV": -0.9}, "Si 3p": {"electrons_per_atom": 2.8, "centre_eV": null, "lower_mark_eV": null, "upper_mark_eV": -1.4}, "As 4s": {"electrons_per_atom": 1.6, "centre_eV": -11.08, "lower_mark_eV": -12.7, "upper_mark_eV": -7.3}, "As 4p": {"electrons_per_atom": 3.5, "centre_eV": -3.23, "lower_mark_eV": -6.1, "upper_mark_eV": -1.2}}, "states_at_the_fermi_level_per_eV_per_atom": 0.25, "mean_states_per_eV_per_atom_in_ranges_from_the_fermi_level": {"−1.5 to 0 eV": 0.38, "−0.3 to 0 eV": 0.27, "0 to 0.3 eV": 0.25, "0 to 1.5 eV": 0.27}, "shares_at_the_fermi_level_percent": {"Nb 4d": 30, "Hf 5d": 25, "As 4p": 20, "Si 3p": 16, "As 4s": 2, "the rest": 7}, "states_at_the_fermi_level_per_eV_per_atom_of_its_element": {"Hf 5d": 0.38, "Nb 4d": 0.45, "Si 3p": 0.12, "As 4s": 0.016, "As 4p": 0.15}}, "ground_state": {"method": "r²SCAN", "program": "our DFT code", "energy_above_hull_meV_per_atom": 11, "magnetic_order": "none"}, "notes_on_the_results": {"notes": ["Part of Si 3p lies far down, among the s bands, which pull its lower mark down to −9.3 eV, and can pull its centre too, which comes out at −4.03 eV, so neither is given as a value.", "Part of Hf 5d lies far down, among the s bands, which pull its lower mark down to −8.8 eV, so that isn't given as a value.", "Part of Nb 4d lies far down, among the s bands, which pull its lower mark down to −7.6 eV, so that isn't given as a value.", "Within 1.5 eV of the Fermi level the density of states, per eV and atom and averaged over about 0.1 eV, is highest (0.67) at the lower end of that range. Within 1.5 eV of the Fermi level it is lowest (0.21) at +0.65 eV."]}, "run_times": {"this_property": ["Our DFT code, r²SCAN single point with density of states (6 atoms, 500 k-points, 2,888-point k-mesh for the density of states): 59 s on 4 vCPUs (AMD EPYC)."]}}